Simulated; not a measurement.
{"material": "amorphous Al₅₉Hf₄₁ oxide", "nominal_atomic_percent": {"Al": 21.81, "Hf": 15.16, "O": 63.03}, "how_its_cells_were_made": "The learned potential PET-MAD-S 1.6 cooled 6 melts of about 100 atoms (starting temperature 3600 to 4500 K) at 80 to 99 K/ps, with its pressure corrected to DFT's, to 45% of their starting temperature, and then to 300 K in a few ps. VASP, in r²SCAN+rVV10 without spin, then relaxed each glass's atoms and volume at 0 K. Springs kept the hot anions from pairing. So fast a quench leaves more disorder than a real glass has, and the composition may really crystallise or unmix.", "cell": "Number 6 of 6. One cell's values scatter about the glass's.", "atoms_in_the_cell": {"Al": 22, "Hf": 15, "O": 63}, "structure": {"method": "A learned potential's quench, last relaxed in r²SCAN+rVV10 by our DFT code.", "cubic_cell_side_angstrom": 10.321, "positions_angstrom": {"Al": [[9.84, 8.71, 0.57], [0.64, 4.64, 3.91], [7.22, 9.79, 7.33], [2.83, 10.16, 1.07], [4.27, 3.28, 8.69], [0.2, 9.64, 3.15], [8.32, 8.47, 5.17], [1.04, 7.49, 5.6], [2.28, 4.92, 7.24], [5.41, 4.16, 3.55], [3.46, 2.77, 5.62], [7.19, 2.6, 7.75], [6.29, 1.61, 5.1], [8.14, 8.25, 2.37], [4.68, 6.2, 9.15], [7.86, 5.64, 3.85], [6.12, 5.18, 6.49], [9.77, 9.21, 7.85], [4.04, 7.33, 1.13], [9.8, 4.23, 1.62], [1.65, 1.74, 3.02], [10.19, 4.47, 9.44]], "Hf": [[4.98, 1.46, 1.71], [2.2, 8.78, 8.89], [5.29, 9.06, 3.63], [9.62, 5.14, 6.54], [7.69, 6.65, 9.29], [8.84, 1.37, 10.07], [8.1, 1.14, 2.79], [9.63, 1.8, 5.71], [3.41, 6.07, 4.29], [4.68, 8.38, 6.87], [6.24, 9.55, 10.23], [2.3, 10.17, 5.75], [1.44, 1.86, 8.6], [2.71, 4.08, 1.07], [6.87, 3.91, 0.76]], "O": [[5.75, 9.26, 8.24], [5.06, 3.05, 0.07], [6.69, 5.13, 2.66], [0.01, 2.73, 9.86], [1.05, 1.27, 6.61], [7.92, 2.13, 4.57], [6.54, 8.96, 2.01], [6.19, 0.62, 3.63], [5.92, 6.56, 7.61], [3.57, 7.44, 8.4], [6.11, 2.89, 2.48], [3.05, 2.1, 1.84], [9.53, 7.18, 5.61], [0.24, 8.35, 9.39], [8.19, 7.94, 0.47], [9.41, 5.07, 3.16], [10.02, 8.13, 2.2], [3.78, 4.56, 2.89], [9.32, 0.02, 1.21], [7.72, 5.16, 5.61], [0.89, 4.03, 7.96], [2.7, 3.07, 9.68], [1.11, 6.14, 6.78], [7.56, 2.84, 9.44], [3.75, 4.93, 8.21], [3.68, 5.76, 0.42], [5.87, 3.71, 7.48], [2.57, 1.62, 4.57], [6.95, 0.97, 1.02], [0.87, 4.91, 0.57], [3.24, 9.8, 7.49], [1.13, 9.02, 4.54], [6.64, 1.18, 6.77], [5.25, 5.44, 4.96], [8.76, 3.02, 7.06], [0.09, 3.72, 5.28], [8.69, 5.0, 0.4], [3.38, 2.35, 7.36], [8.23, 8.22, 8.02], [4.56, 0.2, 0.15], [5.4, 7.65, 10.31], [6.59, 8.78, 5.74], [3.12, 7.5, 5.67], [9.11, 5.53, 8.41], [1.4, 6.18, 4.11], [2.81, 4.41, 5.6], [1.48, 0.13, 2.2], [10.07, 0.51, 8.66], [1.01, 8.79, 7.03], [8.67, 9.58, 3.68], [2.08, 0.33, 9.8], [8.87, 9.97, 6.35], [2.76, 8.43, 0.6], [8.73, 2.76, 1.64], [5.07, 2.85, 4.87], [7.61, 0.2, 8.99], [1.09, 3.5, 2.62], [6.23, 5.36, 9.82], [4.04, 10.09, 2.5], [10.26, 1.22, 3.75], [4.24, 7.39, 2.9], [4.28, 9.78, 5.26], [7.64, 7.36, 3.8]]}}, "density": {"method": "The volume that VASP's r²SCAN+rVV10 gave after the learned potential's quench.", "known_error": "It was 4% from the measured density (root mean square) in 45 oxide glasses and dense films.", "g_per_cm3": 6.46}, "thermal_conductivity": {"method": "Calculated by the harmonic theory of Allen and Feldman, in r²SCAN+rVV10 without spin, by our plane-wave PAW DFT code. That relaxed the cell's atoms again at its volume, to 0.003 eV/Å, and found its force constants by perturbation theory, at 500 eV and Γ. They were interpolated to 4×4×4 wavevectors, with the long-ranged forces of the Born charges. A mode's diffusivity sums its couplings to the others by the heat flux, and we gave that sum's delta function a Gaussian's standard deviation of 1.4 meV, which is four spacings of the lower half of the modes. The modes have Bose–Einstein statistics, and the structure is frozen at every temperature. Anharmonicity, the long free paths of sound waves, any electrons' heat and a film's interfaces are left out.", "known_error": "It usually reads low, and it failed its check on films. For about 55 bulk oxide glasses at room temperature, it gave a median 0.8 of the measured value, and 0.65 to 1.1 for eight in ten. About a quarter of those were measured as diffusivities, which we multiplied by our own heat capacities. For 19 oxide and nitride films the median was 0.8 too, but that range was 0.5 to 1.6, and it predicted the changes between one laboratory's films no better than assuming none. In–Zn and In–Ga–Zn oxides read 0.45 to 0.75, and no oxide of Hf or Zr could be checked. Other temperatures are nearly unchecked, and the cold values can be much lower still, as Si₃N₄'s was at 100 K.", "at_300_k_w_per_m_k": 0.962, "along_x_y_and_z_at_300_k_w_per_m_k": [0.949, 0.91, 1.03], "by_temperature_w_per_m_k": {"100 K": 0.374, "150 K": 0.575, "200 K": 0.741, "250 K": 0.868, "300 K": 0.962, "400 K": 1.08, "500 K": 1.16, "600 K": 1.2}}, "dielectric_response": {"method": "Perturbation theory in r²SCAN+rVV10 by our DFT code, on a shifted 2×2×2 mesh, with the ions' part from the harmonic modes at Γ. One soft mode can dominate that part in a cell.", "known_error": "These weren't themselves checked against measurements. In 356 oxide cells both constants were a median 2% above those of a method in VASP, whose static constant erred by about 25% against measured oxides. That one was 1.6 to 1.8 times too high for five of nine films with much La or Zr, and only 0.4 to 0.6 of the four highest measured constants, those of Nb₂O₅, SrTa₂O₆, LaLuO₃ and a bismuth borate.", "electronic_dielectric_constant": 3.63, "static_dielectric_constant": 14.1, "mean_born_charges_e": {"Al": 2.96, "Hf": 4.78, "O": -2.17}}, "run_times": ["r²SCAN+rVV10 relaxation, perturbation theory with a field and Allen–Feldman sums in our DFT code (100 atoms): 489 s on 16 vCPUs (AMD EPYC)."]}